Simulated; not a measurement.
{"formula": "Ba2LuCrO6", "space_group": "Fm-3m", "property": "orbital make-up of the electronic states", "method": {"name": "r²SCAN+U (U = 1 eV on Cr), with Löwdin's projections of the states", "program": "our DFT code", "known_error": "In our tests on eleven compounds of Cr to Ni, VASP's U, which acts on other orbitals than our DFT code's, gave the d states 1 to 9 points more of the valence edge, in one made the lowest empty state another band's, and moved the d states' centre up by up to 0.4 eV and the anion's p down by up to 0.6 in the five where those were compared, while another choice of orbitals often changes a share by 10 to 60% of itself."}, "notes": ["Our DFT code projects the states on free atoms' orbitals, made orthogonal by Löwdin's method, and our own script averages over energy, so counts and shares are approximate.", "A shell's centre is the mean energy of the middle 80% of its filled states, over all its element's atoms, and its marks are the means around their 10% and 90% points. Its count includes its share of the bonds, so a formally empty shell has one too.", "What a shell has below the lowest energy that is counted, as in the 2s bands of N, O and F, is left out, so its count can be short.", "Energies are from the valence-band top, and states are counted down to −12 eV, or −17 for Ba 5p. A shell may have gaps between its marks, so its centre is a mean and needn't be a level. Weight in a distant band can pull a mark far out, and the centre too.", "The U lowers the filled states of the shell that it acts on and raises the empty ones, so these figures depend on its size.", "The shares of the highest filled and the lowest empty state are means over any states that are degenerate with them. Those within 0.3 eV can differ, since a flatter band nearby can outweigh that state.", "The rest of the states lies in shells that aren't named, such as most elements' outer s, or in no orbital, as between the atoms. Most metals' empty p shells aren't projected on, so their neighbours' counts and shares take in part of that weight.", "The empty d shell of Ba is projected on for the shares, and not for the counts.", "The d shells of Ba and Lu are wide enough to take in part of the neighbours' states, so their weight in the filled states can be too high.", "r²SCAN puts Lu's filled 4f levels too high, so their centre is too shallow.", "These states are calculated without spin–orbit coupling, which would split Ba 5p and Lu 4f.", "The remaining notes are on the crystal's structure and ground state.", "r²SCAN+U can choose the wrong magnetic order, or give one to a crystal that really has none."], "caution": "The crystal's structure or ground state is in some doubt; see the notes after the results.", "values": {"filled_shells": {"Ba 5p": {"electrons_per_atom": 5.9, "centre_eV": -10.8, "lower_mark_eV": -11.1, "upper_mark_eV": -9.4}, "Lu 5d": {"electrons_per_atom": 1.4, "centre_eV": -2.97, "lower_mark_eV": -7.6, "upper_mark_eV": -1.2}, "Lu 4f": {"electrons_per_atom": 14.0, "centre_eV": -2.21, "lower_mark_eV": -2.6, "upper_mark_eV": -1.6}, "Cr 3d": {"electrons_per_atom": 3.9, "centre_eV": -3.71, "lower_mark_eV": -4.7, "upper_mark_eV": -0.7}, "O 2p": {"electrons_per_atom": 5.0, "centre_eV": -2.32, "lower_mark_eV": -4.4, "upper_mark_eV": -0.7}}, "shares_within_0.3_eV_of_the_valence_band_top_percent": {"O 2p": 48, "Cr 3d": 40, "Ba 5d": 4, "Lu 4f": 2, "Lu 5d": 2, "the rest": 4}, "shares_within_0.3_eV_of_the_conduction_band_bottom_percent": {"Cr 3d": 57, "O 2p": 33, "Ba 5d": 3, "Lu 5d": 2, "Lu 4f": 1, "the rest": 4}, "shares_of_the_highest_filled_state_percent": {"O 2p": 50, "Cr 3d": 40, "Ba 5d": 4, "Lu 4f": 2, "the rest": 5}, "shares_of_the_lowest_empty_state_percent": {"Cr 3d": 57, "O 2p": 28, "Lu 5d": 11, "the rest": 4}, "other_spins_edge_below_the_valence_band_top_eV": 0.39, "other_spins_edge_above_the_conduction_band_bottom_eV": 1.0, "top_and_bottom_have_opposite_spins": false}, "structure": {"cell": {"a": 8.152}, "sites": [["Ba", "8c", 0.25, 0.25, 0.25], ["Lu", "4a", 0, 0, 0], ["Cr", "4b", 0.5, 0.5, 0.5], ["O", "24e", 0.2687, 0, 0]], "relaxed_in": "r²SCAN+U (U = 1 eV on Cr)", "starting_structure": "a calculated one from the Alexandria database"}, "ground_state": {"method": "r²SCAN+U", "program": "our DFT code", "energy_above_hull_meV_per_atom": 82, "magnetic_order": "ferromagnetic"}, "notes_on_the_results": {"notes": ["The highest energy at which Ba 5p holds most of the states is −10.50 eV, and the next band begins 5.40 eV above that.", "The remaining notes are on the crystal's structure and ground state.", "The electrons with a U may settle in several states, and this is the lowest that a search found in this cell.", "In our tests on oxides of tetravalent or pentavalent Cr, so narrow a gap in r²SCAN with a U was typically a quarter of HSE06's. So it may be several times too narrow, though the only one that we could set against measurement was too wide."]}, "run_times": {"this_property": ["Our DFT code, r²SCAN+U single point with density of states, 2 runs (10 atoms, 6×6×6 k-mesh, 12×12×12 k-mesh for the density of states, spin-polarised): 27 to 41 s each on 16 vCPUs (Intel Xeon).", "Of these, the runs added for the analysis of the shells (methods run: r²SCAN+U) used 7.2 vCPU-minutes.", "Of these, the runs added for the analysis of the band edges (methods run: r²SCAN+U) used 11 vCPU-minutes.", "A calculation may also rest on runs that weren't added for it."]}}